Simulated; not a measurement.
{"formula": "CuRhF6", "space_group": "R-3", "property": "band gap and magnetic moments under pressure", "method": {"name": "r²SCAN, from cells of slightly less and more volume with the shape and atoms relaxed, at 0 K", "program": "dft", "known_error": "In our tests of r²SCAN on nine mostly stiff crystals without moments, the gap's dE/d ln V was on average 1.0 eV from the measured one and its dE/dP 7 meV per GPa, though a soft crystal's error per GPa can be many times that, and those tests say nothing of a magnet's slopes."}, "notes": ["The remaining notes are on the crystal's structure and ground state.", "r²SCAN can choose the wrong magnetic order, or give one to a crystal that really has none."], "caution": "Some of these results are doubtful; see the notes after them.", "values": {"gap_slope_with_pressure_meV_per_GPa": 9.7, "gap_slope_with_log_volume_eV": -0.5, "least_direct_gap_slope_with_log_volume_eV": -0.5, "log_moment_slope_with_log_volume": 0.03, "hydrostatic_bulk_modulus_GPa": 50.9}, "structure": {"cell": {"a": 4.855, "c": 13.453}, "sites": [["Cu", "3a", 0, 0, 0], ["Rh", "3b", 0, 0, 0.5], ["F", "18f", -0.001, 0.3478, 0.25]], "relaxed_in": "r²SCAN", "starting_structure": "a calculated one from the Open Quantum Materials Database"}, "ground_state": {"method": "r²SCAN", "program": "dft", "energy_above_hull_meV_per_atom": 0, "band_gap_eV": 0.29, "magnetic_order": "ferromagnetic"}, "notes_on_the_results": {"notes": ["With 1% less and more volume (steps of 0.01 in ln V), and the shape and atoms relaxed, in the same magnetic order, the pressure changes by +0.53 and −0.49 GPa, which is a bulk modulus of 50.9 GPa. Each 1% of volume changes a by 0.48% and c by 0.05%.", "The r²SCAN gap changes by +5 meV when squeezed and by −5 meV when stretched, so dE/d ln V is −0.50 eV and dE/dP is 9.7 meV per GPa.", "The gap stays direct, so the least direct gap has nearly the same slope.", "The integral of the spin density's size, which is 0.27 μB per atom, changes by −0.03% when squeezed and by +0.02% when stretched, so d ln m/d ln V is 0.03. The net moment doesn't change.", "A slope of under 1 eV in the volume is within the method's error, so even its sign is unsure.", "The remaining notes are on the crystal's structure and ground state.", "Without a U, the gap in r²SCAN of a compound with moments on an open d shell can be several times too narrow.", "The ground state leaves out spin–orbit coupling, which is strong on Rh, and can change or remove the moments, and with them the order and any gap."]}, "run_times": {"this_property": ["r²SCAN relaxation in a fixed cell, 5 runs (8 atoms, 432 k-points, spin-polarised): from 9 s (1 step) to 14 s (2 steps) on 16 vCPUs (AMD EPYC), summing to 59 s.", "r²SCAN single point with band energies, 3 runs (8 atoms, 432 k-points, bands at 248 k-points, spin-polarised): 11 to 13 s each on 16 vCPUs (AMD EPYC), summing to 36 s.", "Together these used 25 vCPU-minutes."]}}